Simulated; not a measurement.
{"formula": "Al2MoO6", "space_group": "P4_2/mnm", "property": "Raman spectrum", "method": {"name": "harmonic modes at Γ, from force constants, Born charges and Raman tensors by perturbation theory in r²SCAN, with Placzek's formula for a powder's areas at 532 nm and 300 K, off resonance", "program": "The DFT code, with our own scripts for the modes, their symmetries and their areas", "known_error": "In our tests on 40 insulators, half of 110 measured Raman lines were met within 1.4%, and nine in ten within 7%; the line of largest area was the one that is measured strongest in 8 of 10 crystals (whose spectra we took from memory), and no efficiency was set against a measured one."}, "notes": ["Strongest means of largest area. Widths aren't calculated, and a narrow line may stand taller.", "Only a few kinds of bond are examined in naming a mode's motion, so it may also stretch others.", "The remaining notes are on the crystal's structure and ground state.", "The gap in r²SCAN is typically 20 to 30% too narrow, by our tests."], "caution": "Some of these results are doubtful; see the notes after them.", "structure": {"cell": {"a": 4.487, "c": 8.572}, "sites": [["Al", "4e", 0, 0, 0.336], ["Mo", "2a", 0, 0, 0], ["O", "4f", 0.305, 0.305, 0], ["O", "8j", 0.3019, 0.3019, 0.3338]], "relaxed_in": "r²SCAN", "starting_structure": "a calculated one from the Alexandria database"}, "values": {"lines_allowed_by_symmetry": 16, "strongest_line_cm-1": 853, "strongest_line_percent_of_area": 41, "strongest_line_efficiency_1e-9_per_cm_per_sr": 1200, "total_efficiency_1e-9_per_cm_per_sr": 3000, "lines": [{"frequency_cm-1": 169, "symmetry": "B1g", "area_percent_of_strongest": 5, "kinetic_energy_and_motion": "O 100%"}, {"frequency_cm-1": 250, "symmetry": "Eg", "area_percent_of_strongest": "<1", "kinetic_energy_and_motion": "Al 68%, O 32%"}, {"frequency_cm-1": 316, "symmetry": "Eg", "area_percent_of_strongest": 4, "kinetic_energy_and_motion": "Al 73%, O 27%"}, {"frequency_cm-1": 377, "symmetry": "Eg", "area_percent_of_strongest": 18, "kinetic_energy_and_motion": "O 78%, Al 22%"}, {"frequency_cm-1": 446, "symmetry": "B1g", "area_percent_of_strongest": 17, "kinetic_energy_and_motion": "O 100%"}, {"frequency_cm-1": 450, "symmetry": "B2g", "area_percent_of_strongest": 7, "kinetic_energy_and_motion": "Al 55%, O 45%"}, {"frequency_cm-1": 456, "symmetry": "Eg", "area_percent_of_strongest": "<1", "kinetic_energy_and_motion": "O 80%, Al 20%; stretches Al–O"}, {"frequency_cm-1": 493, "symmetry": "A1g", "area_percent_of_strongest": 10, "kinetic_energy_and_motion": "Al 95%; stretches Al–O"}, {"frequency_cm-1": 545, "symmetry": "A1g", "area_percent_of_strongest": 23, "kinetic_energy_and_motion": "O 96%; stretches Al–O"}, {"frequency_cm-1": 548, "symmetry": "Eg", "area_percent_of_strongest": 4, "kinetic_energy_and_motion": "O 87%; stretches Al–O"}, {"frequency_cm-1": 653, "symmetry": "Eg", "area_percent_of_strongest": 24, "kinetic_energy_and_motion": "O 97%; stretches Mo–O"}, {"frequency_cm-1": 660, "symmetry": "B2g", "area_percent_of_strongest": "<1", "kinetic_energy_and_motion": "O 84%, Al 16%; stretches Al–O"}, {"frequency_cm-1": 705, "symmetry": "A1g", "area_percent_of_strongest": 28, "kinetic_energy_and_motion": "O 99%; stretches Mo–O"}, {"frequency_cm-1": 750, "symmetry": "B2g", "area_percent_of_strongest": 2, "kinetic_energy_and_motion": "O 75%, Al 25%; stretches Mo–O and Al–O"}, {"frequency_cm-1": 853, "symmetry": "A1g", "area_percent_of_strongest": 100, "kinetic_energy_and_motion": "O 100%; stretches Mo–O and Al–O"}, {"frequency_cm-1": 872, "symmetry": "B2g", "area_percent_of_strongest": "<1", "kinetic_energy_and_motion": "O 96%; stretches Mo–O and Al–O"}], "optical_modes_by_where_symmetry_allows_them": {"Raman": "4A1g + 2B1g + 4B2g + 6Eg", "infrared": "4A2u + 8Eu", "neither Raman nor infrared": "A1u + 2A2g + 5B1u + B2u"}, "mean_electronic_permittivity": 5.24}, "ground_state": {"method": "r²SCAN", "program": "dft", "energy_above_hull_meV_per_atom": 60, "magnetic_order": "none"}, "notes_on_the_results": {"notes": ["In the vibration at 853 cm⁻¹, with the largest move of an atom taken as 0.1 Å, the first-order changes of length include −0.01 to +0.07 Å for Al–O (1.87 to 1.92 Å long, and changing most at 1.87) and −0.10 to −0.07 Å for Mo–O (1.90 to 1.94 Å long, and changing most at 1.94).", "For the three strongest lines, the sites with at least 15% of the kinetic energy are: O2 (51%) and O1 (49%) in the A1g line at 853 cm⁻¹; O2 (51%) and O1 (48%) in the A1g line at 705 cm⁻¹; O2 (95%) in the Eg line at 653 cm⁻¹. An element's sites are numbered in the structure's order.", "With a least direct gap of only 1.22 eV in r²SCAN, the Raman strengths are rough, and in our test a gap of 1.2 eV gave ZnO the wrong strongest line. They grow fast as a gap narrows, so any error in the gap shows in them, and a laser of 2.33 eV that is near the real gap, or above it, gives other strengths, by resonance.", "A separate calculation of its harmonic spectrum, by frozen waves, found no imaginary mode at its own wavevectors."]}, "run_times": {"this_property": ["r²SCAN DFPT Γ-point phonons, permittivity and Born charges with their ground state (18 atoms, 128 k-points, further k-points of its own for the field's response): 5 s on one H100 GPU.", "r²SCAN DFPT Raman tensors and χ⁽²⁾ with their ground state (18 atoms, 75 k-points, 196-point k-mesh for the density and further k-points of its own for the field's response): 96 s on 16 vCPUs (Intel Xeon).", "Together these used 26 vCPU-minutes and 5 s of an H100."]}}